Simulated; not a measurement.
{"formula": "Co2TiSi", "space_group": "Fm-3m", "property": "surface energy and work function", "of": {"face": "(1 1 1)", "termination": "half a plane of Ti, with Co at 0.82 Å beneath it as cut"}, "method": {"name": "r²SCAN on a slab", "program": "dft", "known_error": "In our r²SCAN tests on four faces of Fe and Ni, work functions were 0.25 to 1.0 eV too low, and Fe's mean surface energy matched measurement; other magnets' are untested."}, "notes": ["The slab was started in the crystal's magnetic order, and no other was tried at the face.", "The surface stress is rough: in our test on one face of a metal, it went from 0.8 to 1.9 N/m with the mesh and the thickness.", "The moments are sizes, for each element's outermost atoms, however deep those lie. Each is within a sphere whose radius is about 0.4 of its atom's shortest bond, so a change in that bond at the face changes the value by that alone.", "The cut leaves half of one plane on each side, and a face that ends in a whole plane can have very different values.", "The cut breaks 28.3 Co–Ti (2.47 Å), 21.2 Co–Co (2.86 Å), 21.2 Ti–Si (2.86 Å) and 14.1 Co–Si (2.47 Å) bonds per nm², for the two new faces together.", "The slab is bare and stoichiometric. A learned potential (PET-OMat) chose its cut and starting positions, from which r²SCAN relaxed it. A reconstruction may have been missed, and no other thickness was tried.", "The remaining notes are on the crystal's structure and ground state.", "r²SCAN can give a metal moments that are too large, or that the real one lacks, and can choose the wrong order."], "structure": {"cell": {"a": 5.714}, "sites": [["Co", "8c", 0.25, 0.25, 0.25], ["Ti", "4a", 0, 0, 0], ["Si", "4b", 0.5, 0.5, 0.5]], "relaxed_in": "r²SCAN", "starting_structure": "a calculated one from the Materials Project", "slab": {"atoms": 32, "thickness_A": 13.2, "surface_cell": {"a": 4.04, "b": 7.0, "gamma": 90.0}}}, "values": {"surface_energy_J_per_m2": 3.08, "work_function_eV": 3.09, "tensile_surface_stress_averaged_over_directions_N_per_m": 3.1, "outer_atoms_move_out_from_slab_middle_A": {"Ti": -0.11}, "moment_within_spheres_of_topmost_atoms_μB": {"Co": 0.98}, "their_moment_within_spheres_in_the_crystal_μB": {"Co": 1.17}}, "ground_state": {"method": "r²SCAN", "program": "dft", "energy_above_hull_meV_per_atom": 0, "magnetic_order": "ferromagnetic"}, "notes_on_the_results": {"notes": ["Another cut of this face gives 2.75 J/m², as the mean of its two sides."]}, "run_times": {"this_property": ["The learned potential PET-OMat, first guess at the structure, which DFT may not use (4 atoms): 7 s on 4 vCPUs (Intel Xeon).", "The learned potential PET-OMat, screening and relaxations of candidate slabs, 3 runs (at most 96 atoms): from 22 s (1 face) to 53 s (7 faces) on 16 vCPUs, summing to 1.7 min.", "r²SCAN relaxation in a fixed cell (24 atoms, 63 k-points, spin-polarised, cell with vacuum, 5 steps): 85 s on 4 vCPUs (AMD EPYC 9R45).", "r²SCAN relaxation in a fixed cell, 4 runs (spin-polarised, cell with vacuum): from 18 s (16 atoms, 81 k-points, 4 steps) to 2.0 min (32 atoms, 54 k-points, 6 steps) on 16 vCPUs (AMD EPYC), summing to 3.9 min.", "r²SCAN single point, 4 runs (spin-polarised): from 58 s (4 atoms, 4,508 k-points) to 3.4 min (4 atoms, 4,620 k-points) on 4 vCPUs, summing to 8.7 min.", "r²SCAN single point, 6 runs (spin-polarised): from 28 s (8 atoms, 2,300 k-points) to 99 s (32 atoms, 112 k-points, cell with vacuum) on 16 vCPUs (AMD EPYC), summing to 5.7 min.", "Together these used 3.7 vCPU-hours.", "These runs were for 5 cuts of its faces together."]}}